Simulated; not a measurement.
{"formula": "Ba2HoInSe5", "space_group": "Cmc2_1", "property": "surface energy and band edges", "of": {"face": "(0 0 1)", "terminations": ["Ba, with Se at 0.34 Å beneath it as cut", "Se, with Ba at 0.63 Å beneath it as cut"]}, "method": {"name": "r²SCAN+rVV10 on a slab", "program": "our DFT code"}, "notes": ["The cut breaks 17.5 Ba–Se (3.31 to 3.82 Å) bonds per nm², for the two new faces together.", "The slab's two sides differ, so its energy and stress are their means, and any pair of numbers is in the order of the terminations.", "The slab is bare and stoichiometric. A learned potential (PET-OMat) chose its cut.", "The remaining notes are on the crystal's structure and ground state.", "Ho is calculated as trivalent, with its 4f electrons held in the core, so their moment and levels are left out. Its PAW file is pslibrary's, regenerated with an added f projector that was set by agreement with VASP.", "The gap in r²SCAN+rVV10 is typically 20 to 30% too narrow, by our tests."], "caution": "Some of these results are doubtful; see the notes after them.", "structure": {"cell": {"a": 4.256, "b": 18.779, "c": 13.309}, "sites": [["Ba", "4a", 0, 0.1175, 0], ["Ba", "4a", 0, 0.1329, 0.3686], ["Ho", "4a", 0, 0.2109, 0.6643], ["In", "4a", 0, 0.448, 0.2446], ["Se", "4a", 0, 0.0506, 0.6308], ["Se", "4a", 0, 0.2911, 0.0255], ["Se", "4a", 0, 0.3125, 0.3121], ["Se", "4a", 0, 0.356, 0.6815], ["Se", "4a", 0, 0.495, 0.9161]], "relaxed_in": "r²SCAN+rVV10", "starting_structure": "a calculated one from the Open Quantum Materials Database", "slab": {"atoms": 36, "thickness_A": 26.6, "surface_cell": {"a": 4.26, "b": 9.63, "gamma": 77.2}}}, "values": {"mean_surface_energy_J_per_m2": null, "ionisation_energy_eV": null, "electron_affinity_eV": null}, "ground_state": {"method": "r²SCAN+rVV10", "program": "our DFT code", "energy_above_hull_meV_per_atom": 0, "magnetic_order_without_4f_moments": "none"}, "notes_on_the_results": {"notes": ["As cut, the slab has an electric field inside, from a polar cut or from charge that passes between its sides, and it wasn't relaxed. Another termination of this face needn't have one. Such a field tilts a slab's levels, and makes its energy depend on its thickness. So its figures are unreliable, and none is given as a value."], "on_the_method": {"known_error": "None applies, since it gives no value."}}, "run_times": {"this_property": ["The learned potential PET-OMat, first guess at the structure, which DFT may not use (18 atoms): 9 s on 4 vCPUs (Intel Xeon).", "The learned potential PET-OMat, screening and relaxations of candidate slabs, 4 runs (at most 128 atoms): from 53 s (1 face) to 5.5 min (14 faces) on 16 vCPUs, summing to 9.6 min.", "Our DFT code, r²SCAN+rVV10 relaxation in a fixed cell, 4 runs (cell with vacuum): from 45 s (36 atoms, 8 k-points, 7 steps) to 3.5 min (144 atoms, 2 k-points, 7 steps) on 16 vCPUs (AMD EPYC), summing to 8.6 min.", "Our DFT code, r²SCAN+rVV10 single point, 11 runs: from 41 s (36 atoms, 10 k-points, cell with vacuum) to 5.5 min (54 atoms, 52 k-points, cell with vacuum) on 16 vCPUs, summing to 25 min.", "Our DFT code, r²SCAN+rVV10 single point, 5 runs: from 35 s (18 atoms, 30 k-points) to 52 s (18 atoms, 40 k-points) on 4 vCPUs, summing to 3.6 min.", "Our DFT code, r²SCAN+rVV10 single point with band energies, 2 runs (cell with vacuum): 2.5 min (54 atoms, 10 k-points, bands at 21 k-points) and 19 min (144 atoms, 4 k-points, bands at 9 k-points) on 16 vCPUs.", "Our DFT code, r²SCAN+rVV10 single point with band energies, 2 runs (18 atoms, 20 k-points, bands at 1 k-point): 19 to 21 s each on 4 vCPUs (AMD EPYC).", "Our DFT code, HSE06 single point, 2 runs: 1.8 min (18 atoms, 20 k-points) and 27 min (90 atoms, 1 k-point, cell with vacuum) on 32 vCPUs (Intel Xeon).", "Our DFT code, HSE06 single point (36 atoms, 3 k-points, cell with vacuum): 11 min on 16 vCPUs (AMD EPYC).", "Together these used 36 vCPU-hours.", "These runs were for 4 cuts of its faces together."]}}